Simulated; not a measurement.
{"formula": "NaYRuH6", "space_group": "F-43m", "property": "point defect", "of": {"defect": "Y on Na's site"}, "method": {"name": "r²SCAN supercell at one k-point, searched from several starting structures in PBEsol, corrected for its size, and set against HSE06's band edges", "program": "VASP 6.6.1, with our DFT code for the band edges and the permittivity, and pydefect 0.10.1 for the correction"}, "notes": ["This method has missed carriers that trap themselves on low-spin Co in its oxides, so it may miss one on Ru here, and a level near a band edge may in truth be deeper.", "The remaining notes are on the crystal's structure and ground state.", "The gap in r²SCAN is typically 20 to 30% too narrow, by our tests."], "caution": "Some of these results are doubtful; see the notes after them.", "values": {"host_band_gap_eV": 3.95, "stable_charges": [2, 0], "further_charges_may_be_stable": true, "transition_levels": [{"charges": "+2/0", "above_valence_band_eV": null, "below_conduction_band_eV": null}], "formation_energy_with_fermi_level_at_valence_band_top_eV": {"+2": -5.86, "0": 1.5}, "formation_energy_with_fermi_level_in_mid_gap_eV": -1.91, "growth_for_these_energies": {"favours_the_defect": "most", "chemical_potentials_from_elements_at_0_K_eV": {"Y": -0.98, "Na": -0.12}, "in_equilibrium_with": ["H₂ gas at 1000 K and 1 bar", "elemental Ru", "solid YH₂ from the Materials Project"]}, "opposite_growth": {"chemical_potentials_from_elements_at_0_K_eV": {"Y": -1.1, "Na": 0.0}, "in_equilibrium_with": ["H₂ gas at 1000 K and 1 bar", "elemental Na", "elemental Ru"], "adds_to_formation_energy_eV": 0.24}, "unpaired_electrons": {"+2": 0, "0": 2}}, "structure": {"cell": {"a": 6.994}, "sites": [["Na", "4a", 0, 0, 0], ["Y", "4b", 0.5, 0.5, 0.5], ["Ru", "4c", 0.25, 0.25, 0.25], ["H", "24g", 0.0075, 0.25, 0.25]], "relaxed_in": "r²SCAN", "starting_structure": "a calculated one, made by putting other elements into a structure from the Materials Project or the Crystallography Open Database and relaxing it with the learned potential PET-OMat"}, "ground_state": {"method": "r²SCAN", "program": "our DFT code", "energy_above_hull_meV_per_atom": 0, "magnetic_order": "none"}, "notes_on_the_results": {"notes": ["Charges from +2 to −2 were calculated, in a supercell of 72 atoms whose images lie 9.9 Å apart. There, at one mean-value k-point, away from Γ, VASP relaxed 21 defect structures with PBEsol, and then, with r²SCAN, the best at each charge that the defect held. A relaxation stops, often at its first step in the second functional, once it is predicted to gain under 4 meV more in the first or 8 meV in the second, and that gain is counted. One that runs out of steps may have up to 50 meV left. The size correction (after Kumagai and Oba) uses a static permittivity of 11.8.", "Aligned by the mean electrostatic potential, HSE06's valence-band top lies 0.69 eV below r²SCAN's, and its conduction-band bottom 0.35 eV above r²SCAN's, whose gap is 2.90 eV with the supercell's settings. Unless it is said below, a deep level stays put while those edges move, so its depth changes by that edge's shift.", "At a charge of 0 the electron has a wide orbital made of the band's own states, so that electron's energy is counted from the conduction-band bottom, and moves with it from r²SCAN to HSE06. It isn't clear whether one of its orbitals shifts with a band edge from r²SCAN to HSE06, which leaves its donor level and its acceptor level unsettled.", "At a charge of +2, it has 12 H at 2.43 Å and 4 Ru at 2.95 Å, where Na had 12 H at 2.47 Å and 4 Ru at 3.03 Å. At a charge of 0, with two unpaired electrons and 53% of the atoms' spin on four Ru, it has 12 H at 2.40 to 2.43 Å, where Na had 12 H at 2.47 Å.", "The following capture's numbers are only for information, and aren't settled, since the energy of one of its two charges isn't. At a charge of 0 the defect can capture a hole from the valence-band top, which frees 3.68 eV. The atoms then move, by 0.4 amu^½ Å in mass-weighted distance, and give 0.22 eV to phonons, so the emission peaks at 3.46 eV. Of that relaxation, 0.20 eV is the correction for the cell's size, mostly for the ions' polarisation beyond it. The motion and its forces are only those within the cell. They relax too little within the cell for the phonons' energy to be told from noise, but by a classical estimate the band is 0.25 eV wide at half its height at 300 K. As it came, that energy is 152 meV, for a Huang–Rhys factor of 1.4, which is only for information. The two states' parabolas cross 13.8 eV up, which is the classical barrier to capture without light. Any error in HSE06's gap passes into these energies. This capture is at the level (+1/0), 3.68 eV above the valence-band top and 0.27 eV below the conduction-band bottom. That isn't among the levels above, since the state at a charge of +1 misses being stable by 0.00 eV where it comes nearest. In that state, with one unpaired electron and 65% of the atoms' spin on four Ru and one Y, it has 12 H at 2.41 to 2.44 Å, where Na had 12 H at 2.47 Å.", "These numbers aren't settled, and are only for information. With the Fermi level at the valence-band top, the formation energy came out at −2.18 eV at a charge of +1 and 6.26 eV at −1. Counted from the valence-band top, the runs put the level (+2/0) at 3.68 eV.", "With the Fermi level at the valence-band top, the formation energy is 10.42 eV at a charge of −2. By these runs that charge is never stable, and in a larger cell the defect may not keep it.", "H₂ is taken as no richer than at 1000 K and 1 bar, and all else is at 0 K. With the Fermi level less than 2.93 eV above the valence-band top its energy is below zero, so it would form until it had pushed the Fermi level back.", "Each charge's spin was chosen at a k-point that splits degenerate levels, and in PBEsol unless another came close there, so a higher one may be the true one. Only the nearest neighbours are listed, so longer bonds may be left out. Where Y has a partly filled d shell, its levels are less sure, since r²SCAN misplaces such a shell. In such a compound of Ru, HSE06's gap may be too wide as well as too narrow, and the levels' depths err with it. The edges' error also passes into the formation energies of charged states, and of those with a shallow or localised carrier."], "on_the_method": {"known_error": "This sort of defect wasn't checked systematically, but donors' levels deeper than 0.1 eV were 0.4 eV from measured ones on average, and anion vacancies' 0.6 eV; formation energies were 0.5 eV off for Schottky and Frenkel pairs, nearly all in halides, and a like calculation of neutral oxygen vacancies was 0.8 eV off."}}, "run_times": {"this_property": ["Our DFT code, r²SCAN single point (9 atoms, 5×5×5 k-mesh): 5 s on 4 vCPUs (Intel Xeon).", "Our DFT code, HSE06 single point with band energies (9 atoms, 5×5×5 k-mesh, bands at 3 k-points): 11 s on 16 vCPUs (Intel Xeon).", "Our DFT code, r²SCAN single point with band energies (9 atoms, 6×6×6 k-mesh, bands at 4 k-points): 8 s on 4 vCPUs (Intel Xeon).", "Our DFT code, r²SCAN DFPT Γ-point phonons, permittivity and Born charges with their ground state (9 atoms, 6×6×6 k-mesh, further k-points of its own for the field's response): 20 s on 16 vCPUs (Intel Xeon).", "pydefect, finite-size charge corrections, 21 runs: 2 to 3 s each on 4 vCPUs (AMD EPYC), summing to 45 s.", "Its runs, timed or not, include those on the perfect crystal, and any on an element, but not those behind its hull of competing phases."]}}